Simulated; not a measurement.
{"formula": "PbFe(TeO3)2", "space_group": "C2/c", "property": "relaxed structure and formation energy", "method": {"name": "r²SCAN+U+rVV10 (U = 2.5 eV on Fe)", "program": "dft", "known_error": "On oxides and halides with a U in our tests, it missed measured formation enthalpies by 0.03 eV per atom and volumes by 2% on average. Its competing phases and elements may have used any of our builds. Put on one zero, their energies agreed within 0.13 meV per atom in nine of ten, but about one magnetic run in fifty ended in another state."}, "notes": ["A learned potential took the relaxation's first steps, and DFT finished it. No distortion of lower symmetry was looked for, except any that an order of spins or orbitals brings, so the crystal may be unstable against one.", "The values with spin–orbit coupling rest on a further run, with no atom moved and the spins started along c. All the others leave it out. In our tests on four compounds of Pb, formation energies lay 0.12 eV per atom below measured enthalpies on average without the coupling, and 0.03 below with it.", "The hull is built from a list of measured and predicted phases of these elements, in the same method. Most of those were relaxed by a learned potential and then loosely by DFT, which in a few left the potential's cell as it was.", "The energies of the metals with a U, and of O₂, F₂ and Cl₂, each have a shift that is fitted to measured formation enthalpies.", "A label such as O1 counts that element's sites, in the structure's order.", "The formation energy is relative to fcc Pb, Fe's fitted energy, trigonal Te and O₂'s fitted energy.", "Our list of phases has no other structure of this formula, so none was compared.", "In our tests on oxides, the gap in r²SCAN with a U missed measured ones by 0.5 eV on average, and was about as often too wide as too narrow.", "r²SCAN+U+rVV10 can choose the wrong magnetic order, or give one to a crystal that really has none."], "caution": "Some of these results are doubtful; see the notes after them.", "structure": {"cell": {"a": 9.29, "b": 12.361, "c": 5.969, "beta": 97.62}, "sites": [["Pb", "4e", 0, 0.1228, 0.25], ["Fe", "4e", 0, 0.736, 0.25], ["Te", "8f", 0.205, 0.4009, 0.2294], ["O", "8f", 0.1016, 0.2911, 0.0518], ["O", "8f", 0.1553, 0.1879, 0.61], ["O", "8f", 0.1768, 0.0423, -0.0271]], "relaxed_in": "r²SCAN+U+rVV10 (U = 2.5 eV on Fe)", "before_relaxation": {"source": "a calculated one from the Alexandria database", "space_group": "C2/c", "cell": {"a": 9.325, "b": 13.43, "c": 6.128, "beta": 98.81}, "sites": [["Pb", "4e", 0, 0.1403, 0.25], ["Fe", "4e", 0, 0.7445, 0.25], ["Te", "8f", 0.2027, 0.4018, 0.1966], ["O", "8f", 0.0895, 0.293, 0.0525], ["O", "8f", 0.1571, 0.1771, 0.6252], ["O", "8f", 0.1917, 0.0579, 0.0261]]}}, "values": {"formation_energy_eV_per_atom": -1.24, "energy_above_hull_meV_per_atom": 107, "band_gap_eV": 1.86, "gap_is_direct": false, "least_direct_gap_eV": 1.92, "density_g_per_cm3": 6.01, "volume_Å3_per_atom": 16.98, "magnetic_order": "ferromagnetic", "kind_of_order_is_decided_in_this_method": false, "net_moment_μB_per_formula_unit": 4.0, "formation_energy_with_spin_orbit_eV_per_atom": -1.194, "band_gap_with_spin_orbit_eV": 1.81, "dimensions_of_bonding": 3, "is_polar": false, "nearest_neighbours_Å": {"Te–O": 1.87, "Fe–O": 1.95, "Pb–O": 2.55}, "neighbours": {"Pb": "8 O at 2.55 to 2.84 Å", "Fe": "4 O (2 at 1.95 and 2 at 2.00 Å) [FeO₄, with angles of 89, 100, 124 and 160°]", "Te": "3 O (2 at 1.87 and 1 at 1.90 Å) [TeO₃ trigonal pyramid]", "O1": "1 Te at 1.90 Å, 1 Fe at 1.95 Å (Te–O–Fe 142°) and 1 Pb at 2.63 Å", "O2": "1 Te at 1.87 Å, 1 Fe at 2.00 Å (Te–O–Fe 124°) and 1 Pb at 2.55 Å", "O3": "1 Te at 1.87 Å and 2 Pb at 2.67 and 2.84 Å"}, "shortest_distances_of_other_pairs_Å": {"Pb–Fe": 3.46}, "lowest_mixture_of_other_formulas": [{"formula": "Pb2Te3O8", "space_group": "Cmcm", "share_of_atoms": 0.65, "formation_energy_eV_per_atom": -1.279, "structure_is_from": "the Materials Project"}, {"formula": "Fe2O3", "space_group": "R-3c", "share_of_atoms": 0.208, "formation_energy_eV_per_atom": -1.715, "structure_is_from": "the Materials Project"}, {"formula": "Fe2(TeO3)3", "space_group": "Pnma", "share_of_atoms": 0.117, "formation_energy_eV_per_atom": -1.356, "structure_is_from": "the Materials Project"}, {"formula": "Te", "share_of_atoms": 0.025}], "energy_above_that_mixture_meV_per_atom": 107}, "notes_on_the_results": {"notes": ["The lowest orders that were compared lie within 1 meV per magnetic atom of each other, so in this method the crystal would order only below about 10 K, if at all, unless other pairs of spins couple more strongly.", "Through its 8 O, Pb shares edges with 2 Pb and 2 Fe, and corners with 8 Te. Through its 4 O, Fe shares edges with 2 Pb, and corners with 4 Te. Through its 3 O, Te shares corners with 4 Pb and 2 Fe.", "The crystal's strongest bonds, judged by their lengths, formed layers before its relaxation, and now form a three-dimensional network. A bond that joins them, Pb–O, has shortened from 3.50 to 2.84 Å.", "The magnetic order is undecided, since the lowest states are too close to rank with confidence.", "The gap depends on the order: in r²SCAN+U+rVV10 and on the same k-points, another state, with opposed spins and no net moment, has a gap that is 0.05 eV wider.", "Occupations of the d shells' natural orbitals, out of 1 for each spin, with U = 2.5 eV on Fe: Fe, majority 1.00 × 2, 0.99 × 2, 0.97 and minority 0.94, 0.14, 0.07, 0.06, 0.05.", "The electrons with a U may settle in several states, and this is the lowest that a search found in this cell.", "The band gap is indirect, from a point near k = (0.67, 0, −0.5) to Γ. Both edges of the gap belong to the minority spin. The least direct gap within one spin lies at Γ. Here k is in the reciprocal axes of the conventional cell."]}, "run_times": {"relaxation_and_ground_state": ["The learned potential PET-OMat, first guess at the structure, which DFT may not use (20 atoms): 9 s on 4 vCPUs (AMD EPYC).", "r²SCAN+U+rVV10 single point, 15 runs (spin-polarised): from 5 s (20 atoms, 24 k-points) to 59 s (40 atoms, 32 k-points, light settings) on 16 vCPUs, summing to 5.2 min.", "r²SCAN+U+rVV10 single point, 8 runs (20 atoms, light settings): from 14 s (24 k-points) to 33 s (24 k-points, spin-polarised) on 4 vCPUs (Intel Xeon), summing to 3.2 min.", "r²SCAN+U+rVV10 search for the lowest filling of the orbitals, 2 runs (20 atoms, 8 k-points, spin-polarised, light settings): 43 s to 3.4 min each on 4 vCPUs (Intel Xeon).", "r²SCAN+U+rVV10 relaxation, 7 runs (spin-polarised): from 12 s (20 atoms, 30 k-points, 2 steps) to 77 s (40 atoms, 60 k-points, 2 steps) on 16 vCPUs (Intel Xeon), summing to 5.3 min.", "r²SCAN+U+rVV10 single point with band energies, 3 runs (20 atoms, spin-polarised): from 21 s (24 k-points, bands at 18 k-points) to 46 s (120 k-points, bands at 80 k-points) on 16 vCPUs (Intel Xeon), summing to 1.8 min.", "r²SCAN+U+rVV10+SOC single point with band energies (20 atoms, 24 k-points, bands at 18 k-points): 50 s on 16 vCPUs (Intel Xeon).", "Together these used 4.0 vCPU-hours."]}}